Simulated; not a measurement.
{"material": "amorphous SiO₂/largely crystalline HfO₂ with an oxide layer of 75% Tb and 25% Pr", "family": "dipole layers between amorphous silica and largely crystalline hafnia", "design": {"dopant": "Pr", "codopant": "Tb", "share": 75}, "added_cations_1e14_per_cm2": {"Pr": 1.81, "Tb": 5.44}, "method": "Learned potentials made this structure. NEP89 quenched the two films, and PET-MAD relaxed them, and then, with every mass set to 25 u, melted the middle of the stack at 5000 K, held it at 3200 K for 4.5 ps, cooled it to 1400 K in 9 ps and then to 100 K, and relaxed it. r²SCAN in our DFT code at 500 eV (PAW, Γ point, dipole correction) then relaxed it for up to 12 steps, towards 0.12 eV/Å. Atoms tagged 0 stayed where the potentials put them, and those tagged 2 moved as one body. The undoped stacks' and crystalline oxides' values were calculated beforehand in our DFT code, with the same PAW files. A threshold shift is the vacuum step of a blank, which is the same stack with a layer of HfO₂, less this stack's. The learned potential is poor for open 4f shells, so it melted La in place of Pr, and only the DFT relaxation tells the two apart. There Pr is trivalent, with its 4f electrons held in the core, so their levels are left out of the gap. The learned potential is poor for open 4f shells, so it melted Y in place of Tb, and only the DFT relaxation tells the two apart. There Tb is trivalent, with its 4f electrons held in the core, so their levels are left out of the gap.", "check_against_measurements": "This method missed its check: for six elements, differences between mean shifts were 0.32 V off, where 0.25 was allowed and predicting no change gives 0.44. That supports a large change's direction, and not its size. The other quantities are unchecked. No measured shift was compared for Pr. No measured shift was compared for Tb.", "limits": "There is no silicon channel, gate metal or fixed charge, and the layer was put at the interface by hand. The potentials have no explicit long-range electrostatics. PET-MAD's energies favour large dipoles more than r²SCAN's do, so it probably exaggerates differences between layers. The slab's free faces can set its gap. The melt's height is fixed by an assumed volume for each oxide, which the added thickness mostly repeats.", "note": "This is one small glass. Its step scatters from glass to glass by 0.6 to 1.2 V, depending on the layer, so only the mean of many is a prediction. A state's shares are as our DFT code divides it among the atoms, and another division would give other shares.", "caution": "Some of these results are doubtful; see the notes after them.", "zero_of_the_shifts": "The blank only adds HfO₂ to HfO₂, which should shift nothing, yet its vacuum step lies 0.26 ± 0.05 V from that of the stack with no layer, for an unknown cause. So the zero of these shifts is unsure by about that much, and those from the blank were mostly more negative than the measured ones.", "threshold_shift_of_all_cells_V": {"mean": -0.464, "standard_error": 0.074, "cells": 128, "mean_from_the_stack_with_no_layer": -0.199}, "r2SCAN": {"vacuum_step_hafnia_less_silica_eV": -1.679, "slab_gap_eV": 3.503, "highest_filled_state_shares": {"O": 0.94, "Si": 0.01, "Hf": 0.02, "Tb": 0.01, "Pr": 0.01}, "lowest_empty_state_shares": {"O": 0.41, "Si": 0.0, "Hf": 0.49, "Tb": 0.0, "Pr": 0.09}, "threshold_shift_V": -0.161, "largest_force_left_eV_per_angstrom": 0.137, "dopants": {"Pr": {"effective_coordination_number": 6.02, "oxygen_bond_angstrom": 2.391, "share_of_its_oxygens_on_Si": 0.31, "share_of_its_oxygens_on_Hf": 0.77}, "Tb": {"effective_coordination_number": 5.24, "oxygen_bond_angstrom": 2.285, "share_of_its_oxygens_on_Si": 0.52, "share_of_its_oxygens_on_Hf": 0.48}}, "Si_O_Si_bridges": 41, "oxygens_on_one_Si": 14, "O_O_bonds": 0}, "structure_from_the_learned_potentials": {"cell_angstrom": [10.5, 10.5, 29.0], "elements": "O Si O Si O O Si Si O Si O Si O O O O Si O O O O Si Si O O O Si O O O O O Si O O O O Si O O O O Si O O Si Si Si O O O Si O O Si O O O O O O Si Si O O O O O Si Si Si Si O Hf O O Hf O O O Hf Hf O O O Hf O Hf O Hf O O Hf O O O O Hf O O O O O Hf Hf O O Hf Hf O O Hf Hf O Hf O O Hf O O O O O O O O Hf O Hf O Hf O O O O O O Hf O O O Hf Hf Hf Tb O Tb Tb Tb O O O Tb O O O O O Pr O O Tb O Pr", "tags": "00111000011111000101011110011001010101110110101111110011011000000000001111222222211212111121222212111111212122222222212111122221112212121111211111111111111111111111", "positions_angstrom": [[10.264, 2.8, 5.342], [2.263, 7.018, 6.887], [6.534, 8.825, 10.182], [7.209, 2.48, 10.41], [3.272, 9.268, 9.884], [3.798, 2.827, 8.132], [10.419, 5.594, 7.382], [8.931, 3.667, 5.851], [3.517, 6.931, 5.884], [3.49, 10.289, 11.122], [4.028, 1.153, 10.378], [4.19, 2.634, 9.729], [8.903, 3.291, 13.993], [4.281, 9.683, 12.389], [2.628, 7.058, 8.467], [5.298, 7.05, 7.707], [6.586, 6.3, 8.3], [10.283, 0.12, 13.117], [7.691, 7.498, 8.365], [9.064, 6.309, 10.544], [1.378, 5.684, 6.703], [0.601, 0.751, 11.868], [1.138, 1.122, 16.287], [8.673, 2.758, 9.7], [10.347, 0.626, 10.431], [4.754, 1.205, 6.19], [3.985, 2.627, 6.527], [6.987, 0.869, 10.35], [0.956, 2.348, 12.092], [5.816, 10.239, 8.161], [1.142, 0.468, 5.972], [2.023, 0.037, 11.779], [9.658, 3.0, 8.412], [1.103, 10.05, 15.849], [2.437, 2.69, 5.979], [5.775, 3.064, 9.822], [10.167, 6.987, 8.159], [7.535, 7.046, 13.391], [4.315, 7.175, 10.725], [10.371, 1.779, 15.519], [7.506, 3.908, 5.065], [1.759, 7.291, 10.896], [6.999, 10.128, 9.289], [3.308, 9.922, 7.282], [6.246, 3.824, 14.249], [5.055, 7.336, 6.12], [10.096, 10.031, 9.263], [9.082, 7.307, 9.313], [6.355, 6.065, 9.884], [7.315, 3.114, 11.9], [8.552, 10.261, 8.629], [5.913, 7.409, 10.739], [1.452, 8.335, 6.378], [1.031, 9.946, 8.379], [2.957, 7.677, 9.944], [9.773, 8.63, 10.011], [5.306, 8.948, 5.896], [3.109, 3.526, 10.64], [6.399, 7.367, 12.282], [5.923, 6.235, 5.255], [10.247, 4.506, 8.564], [1.723, 9.815, 6.957], [6.281, 4.722, 5.826], [6.855, 5.044, 7.315], [4.933, 3.802, 5.898], [8.547, 2.899, 7.234], [9.44, 5.187, 6.161], [0.447, 2.175, 7.827], [0.943, 2.064, 6.258], [4.836, 10.209, 6.855], [2.212, 3.499, 12.005], [7.579, 3.926, 13.285], [3.041, 3.145, 13.355], [10.227, 9.112, 14.476], [0.639, 6.37, 23.872], [0.634, 8.812, 23.934], [9.388, 2.424, 23.511], [2.385, 6.419, 21.913], [4.134, 6.369, 23.87], [2.386, 1.171, 21.929], [2.385, 7.665, 23.502], [4.243, 3.987, 18.547], [0.311, 7.459, 16.115], [9.385, 9.144, 22.12], [4.223, 7.799, 19.695], [5.888, 2.424, 23.511], [4.102, 0.296, 20.314], [5.924, 0.838, 19.683], [2.536, 10.122, 18.34], [2.468, 6.61, 19.756], [5.882, 6.423, 21.913], [7.476, 4.126, 16.638], [0.638, 5.006, 22.395], [2.386, 3.889, 22.114], [7.636, 8.812, 23.935], [0.636, 3.568, 23.93], [8.725, 9.722, 15.836], [9.386, 7.667, 23.504], [7.614, 5.178, 20.274], [0.418, 2.535, 20.077], [0.846, 5.125, 20.236], [6.099, 0.9, 15.299], [6.76, 7.278, 14.814], [9.443, 6.332, 19.857], [4.136, 10.258, 22.411], [0.482, 10.352, 20.201], [9.388, 6.419, 21.916], [4.067, 8.907, 17.798], [7.637, 10.26, 22.414], [5.887, 3.894, 22.116], [7.637, 1.126, 23.888], [2.386, 2.421, 23.512], [0.636, 10.258, 22.412], [9.39, 3.89, 22.112], [7.639, 5.006, 22.393], [0.639, 1.124, 23.888], [4.134, 8.81, 23.932], [7.584, 3.944, 18.553], [4.137, 1.124, 23.887], [5.801, 2.75, 19.119], [2.758, 2.721, 18.936], [7.982, 5.501, 13.144], [2.439, 7.583, 17.79], [5.887, 9.148, 22.124], [7.64, 3.568, 23.926], [5.886, 1.175, 21.929], [5.885, 7.666, 23.502], [4.047, 5.205, 20.231], [9.502, 1.189, 19.872], [8.358, 2.074, 18.464], [4.136, 5.005, 22.395], [2.385, 9.144, 22.121], [1.267, 4.765, 12.459], [9.387, 1.17, 21.93], [5.67, 10.266, 18.054], [7.634, 6.371, 23.866], [9.511, 4.769, 18.506], [0.868, 3.816, 18.535], [0.553, 7.535, 19.63], [0.915, 4.403, 16.351], [4.135, 3.567, 23.928], [1.866, 6.22, 16.34], [2.196, 0.987, 19.726], [6.079, 6.856, 19.522], [6.536, 9.293, 15.998], [5.761, 7.623, 17.556], [4.444, 2.38, 14.903], [5.816, 5.533, 15.968], [3.376, 8.343, 13.882], [4.446, 3.871, 16.561], [5.909, 5.26, 18.314], [4.222, 9.099, 15.806], [0.706, 3.368, 14.375], [3.422, 6.396, 15.162], [8.944, 7.87, 13.362], [1.24, 8.077, 13.626], [7.716, 0.124, 20.292], [2.433, 5.19, 18.21], [8.075, 1.937, 15.755], [7.973, 7.57, 19.335], [0.69, 1.372, 17.887], [0.15, 6.681, 11.998], [2.433, 1.889, 15.758], [0.364, 8.996, 17.839]]}, "structure_after_r2SCAN": {"cell_angstrom": [10.5, 10.5, 29.0], "elements": "O Si O Si O O Si Si O Si O Si O O O O Si O O O O Si Si O O O Si O O O O O Si O O O O Si O O O O Si O O Si Si Si O O O Si O O Si O O O O O O Si Si O O O O O Si Si Si Si O Hf O O Hf O O O Hf Hf O O O Hf O Hf O Hf O O Hf O O O O Hf O O O O O Hf Hf O O Hf Hf O O Hf Hf O Hf O O Hf O O O O O O O O Hf O Hf O Hf O O O O O O Hf O O O Hf Hf Hf Tb O Tb Tb Tb O O O Tb O O O O O Pr O O Tb O Pr", "tags": "00111000011111000101011110011001010101110110101111110011011000000000001111222222211212111121222212111111212122222222212111122221112212121111211111111111111111111111", "positions_angstrom": [[10.264, 2.8, 5.342], [2.263, 7.018, 6.887], [6.554, 8.808, 10.155], [7.233, 2.445, 10.337], [3.396, 9.286, 9.776], [3.798, 2.827, 8.132], [10.419, 5.594, 7.382], [8.931, 3.667, 5.851], [3.517, 6.931, 5.884], [3.622, 10.303, 11.022], [4.105, 1.195, 10.342], [4.256, 2.659, 9.678], [8.923, 3.299, 13.83], [4.467, 9.689, 12.231], [2.628, 7.058, 8.467], [5.298, 7.05, 7.707], [6.586, 6.3, 8.3], [10.445, -0.099, 12.991], [7.691, 7.498, 8.365], [9.038, 6.259, 10.477], [1.378, 5.684, 6.703], [0.706, 0.651, 11.789], [1.111, 1.045, 16.005], [8.716, 2.712, 9.692], [10.386, 0.583, 10.394], [4.754, 1.205, 6.19], [3.985, 2.627, 6.527], [7.006, 0.842, 10.312], [1.032, 2.264, 11.962], [5.816, 10.239, 8.161], [1.142, 0.468, 5.972], [2.154, -0.028, 11.705], [9.658, 3.0, 8.412], [1.181, 9.979, 15.576], [2.437, 2.69, 5.979], [5.84, 3.064, 9.708], [10.167, 6.987, 8.159], [7.616, 7.013, 13.254], [4.31, 7.179, 10.748], [10.374, 1.707, 15.215], [7.506, 3.908, 5.065], [1.837, 7.497, 10.992], [7.014, 10.106, 9.259], [3.308, 9.922, 7.282], [6.216, 3.857, 14.023], [5.055, 7.336, 6.12], [10.097, 9.994, 9.244], [9.068, 7.298, 9.29], [6.336, 6.055, 9.874], [7.311, 3.076, 11.804], [8.564, 10.217, 8.601], [5.916, 7.411, 10.709], [1.452, 8.335, 6.378], [1.031, 9.946, 8.379], [2.989, 7.727, 9.919], [9.776, 8.596, 10.009], [5.306, 8.948, 5.896], [3.166, 3.567, 10.53], [6.393, 7.357, 12.247], [5.923, 6.235, 5.255], [10.247, 4.506, 8.564], [1.723, 9.815, 6.957], [6.281, 4.722, 5.826], [6.855, 5.044, 7.315], [4.933, 3.802, 5.898], [8.547, 2.899, 7.234], [9.44, 5.187, 6.161], [0.447, 2.175, 7.827], [0.943, 2.064, 6.258], [4.836, 10.209, 6.855], [2.229, 3.467, 11.848], [7.592, 3.926, 13.142], [3.052, 3.176, 13.199], [10.202, 8.985, 14.454], [0.654, 6.469, 23.477], [0.649, 8.911, 23.539], [9.404, 2.523, 23.116], [2.4, 6.518, 21.518], [4.15, 6.468, 23.476], [2.401, 1.271, 21.534], [2.4, 7.764, 23.108], [4.219, 4.031, 18.212], [-0.019, 7.535, 16.052], [9.4, 9.243, 21.725], [4.186, 7.891, 19.309], [5.903, 2.523, 23.116], [4.124, 0.414, 19.939], [5.953, 0.903, 19.294], [2.597, 10.22, 17.994], [2.48, 6.71, 19.366], [5.898, 6.522, 21.518], [7.482, 4.144, 16.316], [0.653, 5.106, 22.0], [2.401, 3.989, 21.719], [7.652, 8.911, 23.54], [0.652, 3.668, 23.535], [8.778, 9.798, 15.646], [9.401, 7.767, 23.109], [7.606, 5.285, 19.899], [0.388, 2.663, 19.63], [0.872, 5.22, 19.843], [6.175, 0.893, 15.005], [6.922, 7.267, 14.691], [9.405, 6.45, 19.458], [4.151, 10.357, 22.016], [0.527, 10.45, 19.878], [9.404, 6.519, 21.522], [4.043, 8.951, 17.382], [7.652, 10.359, 22.019], [5.903, 3.993, 21.721], [7.652, 1.226, 23.493], [2.402, 2.521, 23.117], [0.651, 10.358, 22.017], [9.405, 3.989, 21.717], [7.655, 5.105, 21.998], [0.655, 1.224, 23.493], [4.149, 8.909, 23.537], [7.558, 4.009, 18.199], [4.152, 1.223, 23.492], [5.786, 2.821, 18.814], [2.667, 2.796, 18.48], [8.039, 5.482, 12.958], [2.36, 7.71, 17.356], [5.902, 9.247, 21.729], [7.655, 3.668, 23.531], [5.902, 1.275, 21.534], [5.9, 7.765, 23.108], [4.068, 5.306, 19.872], [9.536, 1.283, 19.444], [8.298, 2.122, 18.085], [4.151, 5.105, 22.0], [2.4, 9.244, 21.726], [1.244, 4.715, 12.232], [9.402, 1.27, 21.536], [5.648, 10.321, 17.682], [7.65, 6.47, 23.471], [9.484, 4.863, 18.151], [0.89, 4.044, 18.18], [0.57, 7.612, 19.369], [0.892, 4.629, 16.007], [4.151, 3.666, 23.533], [1.745, 6.473, 15.813], [2.224, 1.078, 19.359], [6.043, 6.916, 19.162], [6.574, 9.319, 15.724], [5.723, 7.681, 17.234], [4.473, 2.307, 14.665], [5.725, 5.562, 15.644], [3.479, 8.182, 13.524], [4.489, 3.769, 16.282], [5.883, 5.315, 17.954], [4.255, 9.102, 15.396], [0.749, 3.365, 14.203], [3.592, 6.376, 14.952], [9.022, 7.828, 13.16], [1.336, 7.572, 13.912], [7.746, 0.203, 19.904], [2.502, 5.321, 17.815], [8.104, 1.941, 15.553], [7.938, 7.673, 18.981], [0.536, 1.147, 17.58], [0.157, 6.616, 11.886], [2.373, 1.911, 15.552], [0.389, 9.124, 17.667]]}, "notes_on_the_results": {"known_limit": "Where our DFT code holds a lanthanide's 4f shell in the core, it uses pslibrary's PAW files with an added f projector. That projector was set by agreement with VASP, so a repeat in VASP isn't wholly independent. "}, "run_times": ["melt and quench of 2 cells with the learned potential PET-MAD, 64 runs (164 atoms): 2,642 to 5,636 s each on 4 vCPUs (AMD EPYC, Intel Xeon).", "r²SCAN relaxation in our DFT code, 128 runs (164 atoms): 145 to 1,518 s each on 16 vCPUs (AMD EPYC, Intel Xeon).", "HSE06 single point in our DFT code, 4 runs (164 atoms): 459 to 726 s each on 16 vCPUs (AMD EPYC)."]}